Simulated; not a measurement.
{"formula": "Ac2PaPuN6", "space_group": "P2_1/c", "property": "refractive index and optical absorption", "method": {"name": "r²SCAN by independent particles, moved to HSE06's gap, without excitons, local fields, phonons or spin–orbit coupling", "program": "dft", "known_error": "In our test on PbTe, whose gap spin–orbit coupling nearly closes, this method falsely made it a solar cell of 28% efficiency."}, "notes": ["Spin–orbit coupling, which is left out, splits a partly filled f shell, and may change the gap and this spectrum markedly.", "The onsets share the error of HSE06's gap. We have no test on such magnets, and in our tests on four magnetic dioxides of actinides HSE06 missed the measured gap by 0.3 eV on average.", "The remaining notes are on the crystal's structure and ground state.", "Few compounds of Pa have been made, so a missing competing phase is likelier than usual.", "A partly filled 5f shell has several states in r²SCAN, and a calculation can end in one that is up to 0.1 eV per atom above the lowest, with another gap and another ranking of the magnetic orders.", "r²SCAN puts the filled 5f levels of plutonium too high and the empty ones too low, so the real gap may be much wider than r²SCAN's.", "The ground state's band edges weren't searched for again with spin–orbit coupling, so its gap with that may be too wide. The ground state's two gaps alone don't show whether spin–orbit coupling has inverted the bands.", "With spin–orbit coupling a gap in r²SCAN is usually too narrow, unless the bands are inverted, so it needn't be nearer the real one than the gap without.", "r²SCAN can choose the wrong magnetic order, or give one to a crystal that really has none."], "caution": "Some of these results are doubtful; see the notes after them.", "structure": {"cell": {"a": 6.092, "b": 6.056, "c": 10.5, "beta": 125.17}, "sites": [["Ac", "4e", 0.2558, 0.0199, 0.7508], ["Pa", "2a", 0, 0, 0], ["Pu", "2d", 0.5, 0, 0.5], ["N", "4e", 0.1843, 0.0118, 0.2576], ["N", "4e", 0.2771, 0.7129, 0.0383], ["N", "4e", 0.322, 0.2297, 0.0397]], "relaxed_in": "r²SCAN", "starting_structure": "a calculated one from the Alexandria database"}, "values": {"refractive_index_at_long_wavelengths": 3.08, "electronic_permittivity": 9.47, "refractive_index_at_589_nm": 3.63, "refractive_index_at_589_nm_by_polarisation": {"at 10° from a": 3.61, "along b": 3.62, "nearly perpendicular to the ab plane": 3.67}, "birefringence_at_long_wavelengths": 0.036, "birefringence_at_589_nm": 0.061, "abbe_number": null, "onset_of_direct_absorption_at_1_per_μm_eV": 2.2, "onset_above_band_gap_eV": 0.34, "onset_of_direct_absorption_at_10_per_μm_eV": 2.42, "direct_absorption_at_589_nm_per_μm": 0.21, "efficiency_of_an_ideal_solar_cell_0.5_μm_thick_by_direct_absorption_percent": 16.0}, "ground_state": {"method": "r²SCAN", "program": "dft", "energy_above_hull_meV_per_atom": 0, "magnetic_order": "antiferromagnetic"}, "notes_on_the_results": {"notes": ["Spin–orbit coupling takes much of r²SCAN's gap, so this spectrum, which lacks it, may be far from the real one.", "Every transition is moved up by 0.96 eV, which makes the least direct gap 1.93 eV, as in HSE06. The band gap in HSE06 is 1.86 eV, and without phonons nothing is absorbed between the two.", "The transition across r²SCAN's least direct gap is forbidden or nearly so: its Kane energy 2|p|²/m is under 0.01 eV. The first transition at that point whose mean Kane energy is 1 eV or more lies 1.10 eV higher.", "Some polarisation reaches 1 per μm at 2.17 eV, and at 2.26 eV all of them do, a spread of 0.09 eV. The first polarisation lies along b and the last at 21° from a, 90° apart.", "Up to 9 eV, the mean ε₂, smoothed by 0.1 eV, has peaks of 9.0 at 3.2 eV and 9.5 at 5.4 eV.", "Light of 589 nm lies above the direct gap, so the index there is the real part of a complex one, which we haven't tested and which can change fast with the wavelength. The mean index rises by 0.6277 from 656 to 486 nm, for an Abbe number of 4.2, which doesn't count, since the crystal absorbs at or near those wavelengths.", "Sunlight (AM1.5G) offers 17.9 mA/cm² above the band gap of 1.86 eV, of which a film 500 nm thick on a mirror, with no reflection at its front, absorbs 11.2 by direct transitions. With only the radiative loss of a perfect absorber with that gap, a film's efficiency would be 16.0%.", "In a magnet one shift for all transitions is crude, and those within an ion's own shell, which colour many such crystals, are missing. With Pa and Pu, spin–orbit coupling could lower the edge by anything from almost nothing to about 1.2 eV, and no value from this spectrum is corrected for that. If p, d or f levels of Pa and Pu form a band edge, spin–orbit coupling mixes them, which can brighten a weak or forbidden transition, though not one that parity forbids, and can shrink the spread between polarisations. r²SCAN misplaces the f levels of Pa and Pu, so the transitions from or to them are unreliable.", "The remaining notes are on the crystal's structure and ground state.", "The ground state's moments on plutonium are the spins alone, without the orbital moments that spin–orbit coupling brings. The real moments on plutonium, and their order, may be quite different, or they may vanish."]}, "run_times": {"this_property": ["HSE06 single point with band energies, 2 runs (40 atoms, 9 k-points, bands at 1 k-point, spin-polarised): 8.1 to 16 min each on 32 vCPUs.", "PBEsol+U single point, 2 runs (40 atoms, 9 k-points, spin-polarised): 94 s to 3.2 min each on 4 vCPUs (Intel Xeon).", "PBEsol+U search for the lowest filling of the orbitals (40 atoms, 9 k-points, spin-polarised, light settings): 3.1 min on 16 vCPUs (AMD EPYC).", "r²SCAN single point with independent-particle optics, 2 runs (40 atoms, 54 k-points, spin-polarised): 2.0 min (1 k-point for the optics, 245 empty bands) and 2.8 h (322 empty bands, k·p interpolation between the k-points) on 16 vCPUs.", "Together these used 59 vCPU-hours."]}}